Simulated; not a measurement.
{"formula": "C13H22O2", "space_group": "P2_1", "property": "effective masses", "method": {"name": "r²SCAN+rVV10 without spin–orbit coupling or phonons, as the bare bands' conductivity masses, averaged over each edge's carriers at 300 K", "program": "The DFT code and BoltzTraP2 26.3.1"}, "notes": ["A carrier's mass is the harmonic mean over directions.", "The distance to the next band is the least at one k-point, among the states within 0.1 eV of the edge.", "Values are capped at 50 mₑ. A heavier mass is only rough, and the interpolation's noise can make it far too light.", "Coordinates of k are in the reciprocal axes of the conventional cell.", "The remaining notes are on the crystal's structure and ground state.", "In a crystal of molecules, the gap in r²SCAN+rVV10 was typically 35 to 45% narrower than by G₀W₀ in our tests."], "values": {"electron_mass_mₑ": 3.0, "electron_masses_by_direction_mₑ": {"along b": 1.5, "at 21° from the normal to the bc plane": 4.2, "at 16° from [10−1]": 14}, "electron_density_of_states_mass_mₑ": 3.8, "effective_density_of_conduction_states_at_300_K_per_cm3": 1.9e+20, "conduction_bottom_at": "zone-boundary point k = (0.5, 0, −0.5)", "distance_to_the_next_conduction_band_eV": 0.21, "hole_mass_mₑ": 4.2, "hole_masses_by_direction_mₑ": {"along a": 2.2, "along b": 4.0, "along c": "over 50"}, "hole_density_of_states_mass_mₑ": 5.1, "effective_density_of_valence_states_at_300_K_per_cm3": 2.9e+20, "valence_top_at": "zone-boundary point k = (0.5, 0, −0.5)", "distance_to_the_next_valence_band_eV": 0.1}, "structure": {"cell": {"a": 7.819, "b": 7.117, "c": 10.13, "beta": 90.27}, "sites": [["C", "2a", 0.0061, 0, 0.2023], ["C", "2a", 0.0255, 0.0969, 0.7371], ["C", "2a", 0.1428, 0.6996, 0.2884], ["C", "2a", 0.1607, 0.3912, 0.8263], ["C", "2a", 0.1611, 0.87, 0.1982], ["C", "2a", 0.1824, 0.2284, 0.7243], ["C", "2a", 0.1958, 0.3066, 0.5826], ["C", "2a", 0.2402, 0.1578, 0.48], ["C", "2a", 0.3107, 0.5217, 0.8329], ["C", "2a", 0.3469, 0.1182, 0.7561], ["C", "2a", 0.3884, 0.9675, 0.6537], ["C", "2a", 0.3915, 0.5693, 0.9437], ["C", "2a", 0.4029, 0.0517, 0.5158], ["H", "2a", -0.0045, 0.0664, 0.2992], ["H", "2a", 0.0081, 0.8804, 0.8636], ["H", "2a", 0.0259, 0.1052, 0.022], ["H", "2a", 0.0371, -0.0186, 0.6661], ["H", "2a", 0.0779, 0.3774, 0.5528], ["H", "2a", 0.1354, 0.0564, 0.4719], ["H", "2a", 0.1481, 0.3268, 0.924], ["H", "2a", 0.1505, 0.7413, 0.3925], ["H", "2a", 0.177, 0.8225, 0.096], ["H", "2a", 0.2481, 0.6011, 0.2721], ["H", "2a", 0.2514, 0.2235, 0.3826], ["H", "2a", 0.276, 0.9506, 0.2229], ["H", "2a", 0.2955, 0.4142, 0.5811], ["H", "2a", 0.2886, 0.8592, 0.6533], ["H", "2a", 0.3353, 0.0554, 0.8541], ["H", "2a", 0.3526, 0.5845, 0.7407], ["H", "2a", 0.3529, 0.5117, 0.0383], ["H", "2a", 0.4269, 0.9424, 0.4422], ["H", "2a", 0.4535, 0.218, 0.7612], ["H", "2a", 0.4975, 0.6677, 0.9443], ["H", "2a", 0.5069, 0.8955, 0.6818], ["H", "2a", 0.5125, 0.1478, 0.5129], ["O", "2a", 0.0239, 0.0178, 0.8667], ["O", "2a", 0.0311, 0.1525, 0.1135]], "relaxed_in": "r²SCAN+rVV10", "starting_structure": "a measured one from the Crystallography Open Database"}, "ground_state": {"method": "r²SCAN+rVV10", "program": "dft", "energy_above_hull_meV_per_atom": 109, "magnetic_order": "none"}, "notes_on_the_results": {"notes": ["Holes, whose edge lies at the zone-boundary point k = (0.5, 0, −0.5): 2.17 mₑ along a, 4.00 along b and 840 along c, with a harmonic mean of 4.21. Their density-of-states mass, with all bands and valleys, is 5.08 mₑ. At the edge's own wavevector, the next band lies 0.24 eV lower. Among the states within 0.1 eV of the edge, that vertical distance falls to about 0.10 eV."], "on_the_method": {"known_error": "We have no test on crystals of molecules or on bands as narrow as its electrons' and holes', whose masses depend strongly on the functional, and whose real carriers often hop as small polarons."}}, "run_times": {"this_property": ["r²SCAN+rVV10 single point with band energies, 6 runs (74 atoms, 24 k-points): from 20 s (bands at 2 k-points) to 2.1 min (bands at 320 k-points) on 16 vCPUs, summing to 6.9 min.", "BoltzTraP2, band interpolation and Boltzmann transport (74 atoms, 7 bands, 472 irreducible k-points): 4 s on 4 vCPUs (Intel Xeon).", "Together these used 1.8 vCPU-hours."]}}